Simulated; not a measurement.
{"formula": "MnGaSe3", "space_group": "C2/m", "property": "magnetic ground state among collinear orders", "method": {"name": "r²SCAN+rVV10", "program": "dft", "known_error": "On insulators without a U in our tests, it told rightly whether a magnet has a net moment or is an antiferromagnet in 124 of 135, missed measured ordered moments by 0.4 μB on average, and gave an order to 9 of 22 that really have none. Its competing phases and elements may have used any of our builds. Put on one zero, their energies agreed within 0.13 meV per atom in nine of ten, but about one magnetic run in fifty ended in another state."}, "notes": ["The moments are spins alone, and a site's is that within a sphere whose radius is about 0.4 of its atom's shortest bond.", "A label such as Se2 counts that element's sites, in the structure's order."], "caution": "Some of these results are doubtful; see the notes after them.", "structure": {"cell": {"a": 13.051, "b": 3.671, "c": 10.048, "beta": 95.28}, "sites": [["Mn", "4i", 0.1491, 0, 0.4129], ["Ga", "4i", 0.4334, 0, 0.1969], ["Se", "4i", 0.1391, 0, 0.9196], ["Se", "4i", 0.3533, 0, 0.4199], ["Se", "4i", 0.382, 0, 0.7547]], "relaxed_in": "r²SCAN+rVV10", "starting_structure": "a calculated one from the Alexandria database"}, "values": {"magnetic_order": "antiferromagnetic", "kind_of_order_is_decided_in_this_method": true, "net_moment_μB_per_formula_unit": 0.0, "site_moments_μB": {"Mn": [3.82, -3.82], "Se2": [0.1, -0.1], "Se3": [0.11, -0.11]}, "list_of_orders": [{"order": "the ground state's order (spins opposed in none of the Mn–Mn pairs at 3.69 Å, all at 3.70 Å, all at 4.33 Å and none at 8.74 Å)", "energy_meV_per_magnetic_atom": -39}, {"order": "spins opposed in none of the Mn–Mn pairs at 3.69 Å, all at 3.70 Å, all at 4.33 Å and all at 8.74 Å", "energy_meV_per_magnetic_atom": -39}, {"order": "spins opposed in none of the Mn–Mn pairs at 3.69 Å, all at 3.70 Å, none at 4.33 Å and all at 8.74 Å", "energy_meV_per_magnetic_atom": -37}, {"order": "spins opposed in none of the Mn–Mn pairs at 3.69 Å, all at 3.70 Å, none at 4.33 Å and none at 8.74 Å", "energy_meV_per_magnetic_atom": -36}, {"order": "spins opposed in all of the Mn–Mn pairs at 3.69 Å, half at 3.70 Å, all at 4.33 Å and none at 8.74 Å", "energy_meV_per_magnetic_atom": -18.4}, {"order": "parallel spins", "energy_meV_per_magnetic_atom": 0}]}, "ground_state": {"method": "r²SCAN+rVV10", "program": "dft", "energy_above_hull_meV_per_atom": 90}, "notes_on_the_results": {"notes": ["By their coarse meshes of k-points, the list's energies can be several meV off.", "Another structure of this formula, one built by analogy with a form of GaCrSe₃, in space group Pnma, lies 56 meV per atom below the crystal.", "Spins are opposed in all of the Mn–Mn pairs at 3.54 Å and in none at 3.67 Å. The spins form (001) layers 1.7 to 8.3 Å apart, two up and two down.", "This is the lowest state found from 12 collinear starts. The list's distances and energies, per Mn, are from rougher runs with fewer k-points, on the structure relaxed from parallel spins. With the two compared states relaxed and with the full k-points, this state lies 51 meV per Mn below parallel spins. The list leaves out further states, from −18.4 up.", "Calculated moments can open a gap as narrow as this crystal's in one that is really a metal, as r²SCAN's do in TaSe₂, though a real gap may also be wider."]}}